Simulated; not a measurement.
{"material": "amorphous SiO₂/largely crystalline HfO₂ with an oxide layer of 50% Pb and 50% Ti", "family": "dipole layers between amorphous silica and largely crystalline hafnia", "design": {"dopant": "Ti", "codopant": "Pb", "share": 50}, "added_cations_1e14_per_cm2": {"Pb": 3.63, "Ti": 3.63}, "method": "Learned potentials made this structure. NEP89 quenched the two films, and PET-MAD relaxed them, and then, with every mass set to 25 u, melted the middle of the stack at 5000 K, held it at 3200 K for 4.5 ps, cooled it to 1400 K in 9 ps and then to 100 K, and relaxed it. r²SCAN at 500 eV (PAW, Γ point, dipole correction) then relaxed it for up to 12 steps, towards 0.12 eV/Å. Atoms tagged 0 stayed where the potentials put them, and those tagged 2 moved as one body. The undoped stacks' and crystalline oxides' values were calculated beforehand in the DFT code, with the same PAW files. A threshold shift is the vacuum step of a blank, which is the same stack with a layer of HfO₂, less this stack's.", "check_against_measurements": "This method missed its check: for six elements, differences between mean shifts were 0.32 V off, where 0.25 was allowed and predicting no change gives 0.44. That supports a large change's direction, and not its size. The other quantities are unchecked. No measured shift was compared for Pb. Measured with Ti alone, in other stacks: about +0.25 V for 1 nm of its oxide (Maeng et al., Applied Physics Letters 96, 082905, 2010).", "limits": "There is no silicon channel, gate metal or fixed charge, and the layer was put at the interface by hand. The potentials have no explicit long-range electrostatics. PET-MAD's energies favour large dipoles more than r²SCAN's do, so it probably exaggerates differences between layers. The slab's free faces can set its gap. The melt's height is fixed by an assumed volume for each oxide, which the added thickness mostly repeats.", "note": "This is one small glass. Its step scatters from glass to glass by 0.6 to 1.2 V, depending on the layer, so only the mean of many is a prediction. A state's shares are as the DFT code divides it among the atoms, and another division would give other shares.", "zero_of_the_shifts": "The blank only adds HfO₂ to HfO₂, which should shift nothing, yet its vacuum step lies 0.26 ± 0.05 V from that of the stack with no layer, for an unknown cause. So the zero of these shifts is unsure by about that much, and those from the blank were mostly more negative than the measured ones.", "threshold_shift_of_all_cells_V": {"mean": -0.456, "standard_error": 0.061, "cells": 127, "mean_from_the_stack_with_no_layer": -0.196}, "r2SCAN": {"vacuum_step_hafnia_less_silica_eV": -0.698, "slab_gap_eV": 3.496, "highest_filled_state_shares": {"Si": 0.0, "O": 0.74, "Hf": 0.04, "Pb": 0.21, "Ti": 0.01}, "lowest_empty_state_shares": {"Si": 0.02, "O": 0.21, "Hf": 0.02, "Pb": 0.0, "Ti": 0.75}, "threshold_shift_V": -1.154, "largest_force_left_eV_per_angstrom": 0.076, "dopants": {"Pb": {"effective_coordination_number": 3.1, "oxygen_bond_angstrom": 2.318, "share_of_its_oxygens_on_Si": 0.0, "share_of_its_oxygens_on_Hf": 0.91}, "Ti": {"effective_coordination_number": 4.54, "oxygen_bond_angstrom": 1.875, "share_of_its_oxygens_on_Si": 0.33, "share_of_its_oxygens_on_Hf": 0.67}}, "Si_O_Si_bridges": 44, "oxygens_on_one_Si": 8, "O_O_bonds": 0}, "structure_from_the_learned_potentials": {"cell_angstrom": [10.5, 10.5, 29.0], "elements": "Si Si Si O O O O O Si O O O O O O O O O Si O Si O O O Si O O O O O Si O Si O O Si Si O Si Si Si O O O Si O O O Si O O Si O Si Si O O O O O O O O Si O O O Si Si O Si Si Hf O O Hf Hf O Hf O O O O O O Hf O Hf O Hf Hf O O Hf Hf O O O O Hf O O Hf O O O O Hf Hf Hf O Hf O O O O O Hf O O O O O Hf O Hf Hf O Hf O O O Hf O Hf O O O O O Hf O O O Pb O O O Ti Ti Pb Pb O O Pb Ti O O O O Ti O O O", "tags": "10100011001001011011010010101011010110001111011001101101000110010101100012212221222112122222121212221112112111221111212111212122111122222121112111111111111111111111", "positions_angstrom": [[6.247, 8.144, 11.09], [5.356, 6.507, 5.767], [5.581, 1.518, 9.089], [4.18, 5.397, 5.606], [1.628, 4.806, 5.535], [1.114, 8.47, 7.701], [4.838, 2.062, 10.406], [5.488, 4.059, 11.901], [8.049, 5.33, 5.979], [6.78, 2.412, 8.432], [9.204, 1.771, 13.771], [6.089, 2.103, 5.915], [2.906, 4.525, 7.831], [1.894, 5.282, 12.961], [0.042, 10.028, 5.903], [8.313, 3.41, 11.721], [6.539, 6.535, 11.342], [6.75, 5.894, 5.174], [3.217, 5.547, 9.063], [7.354, 0.993, 12.005], [1.043, 8.726, 6.109], [5.447, 8.13, 9.679], [2.514, 9.02, 5.55], [9.442, 9.755, 8.235], [10.364, 1.555, 9.401], [4.476, 9.098, 7.454], [2.943, 10.251, 11.48], [7.927, 3.803, 6.488], [0.572, 0.01, 12.519], [8.487, 1.21, 6.684], [9.399, 3.97, 10.642], [1.165, 1.321, 10.323], [0.017, 8.71, 8.859], [0.253, 4.052, 11.518], [3.513, 2.834, 5.894], [1.589, 3.771, 12.37], [7.922, 2.27, 12.823], [0.571, 7.324, 5.449], [4.574, 1.642, 6.267], [4.758, 7.742, 8.287], [4.425, 2.796, 11.79], [9.128, 0.724, 10.158], [6.459, 0.245, 9.601], [4.476, 2.06, 13.215], [0.358, 5.767, 5.888], [9.786, 3.027, 9.402], [0.771, 9.257, 10.169], [5.62, 6.753, 7.35], [9.351, 6.058, 8.414], [2.159, 5.74, 10.316], [8.894, 5.215, 9.749], [4.083, 9.208, 5.873], [4.681, 5.216, 9.731], [2.503, 6.296, 11.824], [9.804, 0.37, 7.107], [9.693, 7.411, 9.211], [4.896, 7.964, 5.148], [0.142, 5.61, 7.509], [4.504, 1.344, 7.871], [7.023, 2.675, 14.108], [4.108, 6.298, 12.032], [0.369, 1.413, 7.811], [4.37, 0.25, 5.449], [5.281, 5.502, 11.233], [9.456, 5.36, 5.152], [2.11, 7.794, 12.211], [3.315, 7.041, 8.454], [1.381, 10.414, 11.116], [7.69, 0.134, 10.658], [8.207, 6.273, 7.3], [3.06, 4.377, 6.207], [7.349, 2.369, 6.896], [6.277, 7.489, 18.31], [9.897, 5.229, 23.796], [6.4, 8.036, 23.851], [8.315, 10.315, 19.703], [1.15, 9.187, 23.42], [9.899, 10.479, 23.797], [8.147, 3.936, 23.425], [6.42, 1.077, 20.205], [1.149, 7.717, 22.03], [1.147, 5.192, 21.838], [2.897, 5.229, 23.791], [2.752, 7.369, 16.318], [6.4, 2.4, 16.508], [2.899, 1.353, 22.321], [4.584, 4.709, 14.914], [8.15, 9.186, 23.424], [6.395, 2.786, 23.852], [6.398, 1.35, 22.326], [1.148, 3.937, 23.419], [8.146, 2.465, 22.038], [8.282, 3.452, 18.641], [2.899, 6.603, 22.321], [8.034, 5.12, 19.767], [4.657, 10.442, 21.839], [6.369, 6.394, 20.176], [2.899, 8.039, 23.847], [4.654, 5.193, 21.84], [4.649, 3.937, 23.422], [0.262, 3.931, 18.763], [2.884, 6.339, 20.204], [1.176, 10.298, 19.589], [8.149, 7.716, 22.035], [2.866, 9.066, 19.951], [7.993, 6.345, 18.138], [8.148, 5.19, 21.841], [1.509, 8.903, 15.83], [4.95, 2.853, 15.04], [3.117, 2.272, 18.276], [4.651, 7.717, 22.033], [9.896, 1.351, 22.324], [9.951, 9.259, 19.514], [1.209, 6.375, 18.325], [0.737, 0.25, 15.314], [4.586, 6.298, 18.236], [8.148, 10.44, 21.842], [6.462, 2.422, 18.652], [6.398, 5.227, 23.798], [9.857, 1.281, 20.136], [3.387, 2.433, 16.238], [4.593, 8.832, 18.091], [1.147, 10.442, 21.837], [8.109, 1.679, 15.779], [9.902, 8.038, 23.847], [4.665, 10.164, 19.725], [4.652, 9.187, 23.422], [1.146, 2.466, 22.03], [2.894, 7.613, 18.447], [7.645, 10.367, 15.309], [6.663, 9.099, 19.497], [6.637, 8.107, 16.425], [6.4, 6.6, 22.325], [4.649, 2.467, 22.032], [9.898, 6.602, 22.323], [6.399, 10.477, 23.8], [2.9, 10.479, 23.79], [2.696, 3.909, 19.537], [2.896, 2.789, 23.845], [4.77, 3.524, 18.264], [4.552, 4.922, 19.731], [1.686, 9.275, 17.758], [9.899, 2.788, 23.849], [6.339, 3.886, 20.099], [5.265, 9.893, 16.111], [8.142, 0.975, 18.013], [1.178, 1.408, 18.272], [3.078, 9.332, 14.353], [1.159, 5.201, 19.779], [9.951, 2.362, 18.34], [8.159, 8.326, 14.756], [9.941, 5.944, 16.936], [4.769, 0.962, 18.197], [9.9, 5.94, 20.252], [2.626, 5.154, 15.641], [3.491, 8.974, 12.669], [2.901, 3.344, 11.522], [9.773, 2.489, 16.525], [3.038, 1.101, 20.108], [5.304, 8.756, 12.275], [0.469, 1.19, 13.886], [7.625, 9.032, 11.036], [1.393, 2.759, 13.6], [10.285, 7.937, 15.738]]}, "structure_after_r2SCAN": {"cell_angstrom": [10.5, 10.5, 29.0], "elements": "Si Si Si O O O O O Si O O O O O O O O O Si O Si O O O Si O O O O O Si O Si O O Si Si O Si Si Si O O O Si O O O Si O O Si O Si Si O O O O O O O O Si O O O Si Si O Si Si Hf O O Hf Hf O Hf O O O O O O Hf O Hf O Hf Hf O O Hf Hf O O O O Hf O O Hf O O O O Hf Hf Hf O Hf O O O O O Hf O O O O O Hf O Hf Hf O Hf O O O Hf O Hf O O O O O Hf O O O Pb O O O Ti Ti Pb Pb O O Pb Ti O O O O Ti O O O", "tags": "10100011001001011011010010101011010110001111011001101101000110010101100012212221222112122222121212221112112111221111212111212122111122222121112111111111111111111111", "positions_angstrom": [[6.305, 8.111, 11.05], [5.356, 6.507, 5.767], [5.601, 1.482, 9.06], [4.18, 5.397, 5.606], [1.628, 4.806, 5.535], [1.114, 8.47, 7.701], [4.855, 2.009, 10.364], [5.509, 4.025, 11.832], [8.049, 5.33, 5.979], [6.78, 2.412, 8.432], [9.283, 1.687, 13.533], [6.089, 2.103, 5.915], [2.906, 4.525, 7.831], [1.925, 5.269, 12.92], [0.042, 10.028, 5.903], [8.307, 3.38, 11.606], [6.579, 6.499, 11.282], [6.75, 5.894, 5.174], [3.23, 5.542, 9.051], [7.32, 0.953, 11.882], [1.043, 8.726, 6.109], [5.45, 8.122, 9.673], [2.514, 9.02, 5.55], [9.442, 9.755, 8.235], [10.393, 1.572, 9.39], [4.476, 9.098, 7.454], [3.044, 10.188, 11.28], [7.927, 3.803, 6.488], [0.758, 0.005, 12.499], [8.487, 1.21, 6.684], [9.428, 3.967, 10.6], [1.202, 1.332, 10.293], [0.017, 8.71, 8.859], [0.264, 4.031, 11.506], [3.513, 2.834, 5.894], [1.62, 3.757, 12.331], [7.968, 2.206, 12.674], [0.571, 7.324, 5.449], [4.574, 1.642, 6.267], [4.758, 7.742, 8.287], [4.445, 2.764, 11.725], [9.15, 0.745, 10.126], [6.495, 0.191, 9.486], [4.522, 1.97, 13.105], [0.358, 5.767, 5.888], [9.837, 3.051, 9.352], [0.765, 9.266, 10.159], [5.62, 6.753, 7.35], [9.351, 6.058, 8.414], [2.17, 5.717, 10.294], [8.899, 5.217, 9.737], [4.083, 9.208, 5.873], [4.704, 5.207, 9.685], [2.53, 6.286, 11.792], [9.804, 0.37, 7.107], [9.699, 7.408, 9.206], [4.896, 7.964, 5.148], [0.142, 5.61, 7.509], [4.504, 1.344, 7.871], [7.106, 2.622, 13.959], [4.139, 6.286, 11.976], [0.369, 1.413, 7.811], [4.37, 0.25, 5.449], [5.312, 5.476, 11.186], [9.456, 5.36, 5.152], [2.141, 7.784, 12.164], [3.315, 7.041, 8.454], [1.465, 10.416, 11.051], [7.713, 0.098, 10.56], [8.207, 6.273, 7.3], [3.06, 4.377, 6.207], [7.349, 2.369, 6.896], [6.432, 7.352, 17.928], [10.07, 5.108, 23.449], [6.573, 7.914, 23.505], [8.483, 10.186, 19.369], [1.323, 9.066, 23.074], [10.072, 10.357, 23.45], [8.32, 3.815, 23.078], [6.593, 0.937, 19.874], [1.322, 7.596, 21.683], [1.32, 5.071, 21.491], [3.07, 5.108, 23.445], [2.885, 7.316, 15.973], [6.535, 2.273, 16.288], [3.072, 1.232, 21.975], [4.743, 4.644, 14.734], [8.323, 9.064, 23.078], [6.568, 2.665, 23.506], [6.57, 1.228, 21.98], [1.321, 3.816, 23.073], [8.319, 2.344, 21.692], [8.463, 3.323, 18.359], [3.072, 6.482, 21.975], [8.193, 5.014, 19.426], [4.83, 10.321, 21.492], [6.524, 6.29, 19.811], [3.072, 7.918, 23.5], [4.827, 5.072, 21.493], [4.822, 3.815, 23.076], [0.459, 3.814, 18.388], [3.04, 6.239, 19.853], [1.322, 10.18, 19.279], [8.322, 7.595, 21.689], [3.031, 8.951, 19.623], [8.14, 6.192, 17.763], [8.32, 5.068, 21.495], [1.563, 8.799, 15.56], [5.077, 2.786, 14.884], [3.259, 2.157, 18.003], [4.824, 7.596, 21.687], [10.069, 1.229, 21.978], [10.107, 9.126, 19.208], [1.386, 6.236, 17.948], [0.686, 0.135, 15.229], [4.725, 6.168, 17.858], [8.321, 10.319, 21.496], [6.621, 2.313, 18.374], [6.571, 5.106, 23.452], [10.022, 1.156, 19.793], [3.472, 2.328, 15.984], [4.747, 8.701, 17.753], [1.32, 10.321, 21.491], [8.235, 1.524, 15.567], [10.074, 7.917, 23.501], [4.833, 10.034, 19.387], [4.825, 9.066, 23.076], [1.319, 2.344, 21.684], [3.04, 7.514, 18.114], [7.776, 10.241, 14.996], [6.848, 8.978, 19.093], [6.766, 7.952, 16.045], [6.573, 6.479, 21.979], [4.822, 2.346, 21.686], [10.071, 6.48, 21.977], [6.572, 10.356, 23.454], [3.073, 10.358, 23.444], [2.857, 3.809, 19.23], [3.069, 2.668, 23.499], [4.923, 3.401, 17.972], [4.715, 4.828, 19.392], [1.79, 9.144, 17.471], [10.072, 2.667, 23.503], [6.503, 3.793, 19.779], [5.39, 9.75, 15.754], [8.324, 0.86, 17.674], [1.334, 1.285, 17.961], [3.124, 9.406, 14.165], [1.331, 5.099, 19.433], [10.135, 2.253, 18.003], [8.287, 8.203, 14.397], [10.069, 5.754, 16.57], [4.909, 0.84, 17.885], [10.072, 5.817, 19.884], [2.803, 5.061, 15.528], [3.566, 8.955, 12.528], [2.928, 3.335, 11.471], [9.93, 2.407, 16.18], [3.193, 0.975, 19.79], [5.407, 8.733, 12.257], [0.542, 1.182, 13.858], [7.684, 8.994, 10.935], [1.461, 2.761, 13.573], [10.381, 7.778, 15.42]]}, "run_times": ["melt and quench of 2 cells with the learned potential PET-MAD, 64 runs (164 atoms): 3,334 to 6,077 s each on 4 vCPUs (AMD EPYC).", "r²SCAN relaxation, 127 runs (164 atoms): 115 to 1,108 s each on 16 vCPUs (AMD EPYC, Intel Xeon).", "HSE06 single point, 4 runs (164 atoms): 477 to 693 s each on 16 vCPUs (AMD EPYC)."]}